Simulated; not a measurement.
{"formula": "CsLaCdTe3", "space_group": "Cmcm", "property": "electronic permittivity and Born charges", "method": {"name": "HSE06 perturbation theory, with the ions held, on the structure from r²SCAN+rVV10", "program": "dft", "known_error": "In our tests of HSE06 on 19 crystals without moments, the electronic permittivity was typically 2% from the measured one, and at worst 35% too low."}, "notes": ["The indices and the reflectance, at normal incidence, hold well below the gap and above the vibrations, and the polarisability is by Clausius and Mossotti's relation. A single permittivity is a mean over directions, and the single index and the reflectance follow from the mean electronic permittivity. The principal indices are listed lowest first, and the birefringence is their spread.", "Tensors have x along a and y in the plane of a and b, and a Born tensor is that of the atom at its site's listed position, with a row for each direction of the field. An element's sites are numbered in the structure's order.", "The structure's stability wasn't tested in HSE06.", "The values leave out spin–orbit coupling.", "The remaining notes are on the crystal's structure and ground state.", "The gap in r²SCAN+rVV10 is typically 20 to 30% too narrow, by our tests.", "With spin–orbit coupling a gap in r²SCAN+rVV10 is usually too narrow, so it needn't be nearer the real one than the gap without."], "values": {"electronic_permittivity": 5.74, "refractive_index": 2.4, "principal_refractive_indices": [2.165, 2.496, 2.508], "birefringence": 0.343, "reflectance_below_the_gap": 0.169, "electronic_polarisability_Å3_per_formula_unit": 34.5, "electronic_permittivity_tensor": [[6.23, 0, 0], [0, 4.69, 0], [0, 0, 6.29]], "born_charges_e": [{"site": "Cs", "mean": 1.44, "tensor": [[1.17, 0, 0], [0, 1.84, 0], [0, 0, 1.33]]}, {"site": "La", "mean": 3.6, "tensor": [[4.54, 0, 0], [0, 1.8, 0.43], [0, 0.46, 4.46]]}, {"site": "Cd", "mean": 1.6, "tensor": [[1.99, 0, 0], [0, 0.85, 0], [0, 0, 1.96]]}, {"site": "Te1", "mean": -2.29, "tensor": [[-2.33, 0, 0], [0, -1.23, 0], [0, 0, -3.31]]}, {"site": "Te2", "mean": -2.18, "tensor": [[-2.69, 0, 0], [0, -1.63, 0.1], [0, 0.22, -2.22]]}]}, "structure": {"cell": {"a": 4.661, "b": 16.607, "c": 12.196}, "sites": [["Cs", "4c", 0, 0.2535, 0.25], ["La", "4a", 0, 0, 0], ["Cd", "4c", 0, 0.5397, 0.25], ["Te", "4c", 0, 0.9351, 0.25], ["Te", "8f", 0, 0.3706, 0.5549]], "relaxed_in": "r²SCAN+rVV10", "starting_structure": "a measured one from the Crystallography Open Database"}, "ground_state": {"method": "r²SCAN+rVV10", "program": "dft", "energy_above_hull_meV_per_atom": 0, "magnetic_order": "none"}, "run_times": {"this_property": ["HSE06 single point (12 atoms, 12 k-points): 16 s on 16 vCPUs (AMD EPYC).", "HSE06 DFPT permittivity and Born charges with their ground state (12 atoms, 12 k-points, further k-points of its own for the field's response): 4.3 min on 32 vCPUs (AMD EPYC).", "Together these used 2.4 vCPU-hours."]}}